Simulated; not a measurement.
{"formula": "Rb3Ti2Cl9", "space_group": "Cmc2_1", "property": "Bader charges", "method": {"name": "r²SCAN+U+rVV10 (U = 1.4 eV on Ti), with Bader's analysis of the density", "program": "our DFT code", "known_error": "In our tests on over 100 crystals, our DFT code's and VASP's mean charges of an element differed by 0.01 e in the median, and by about 0.3 e at most, in perchlorates, where our DFT code's match a calculation with all the electrons."}, "notes": ["Sites are numbered by element in the order of the structure's list, and are given only where an element's atoms differ by 0.05 e or more.", "A Bader charge is not an oxidation state: in a salt it's usually smaller, and in an alloy it also counts how the atoms share the space.", "Our own script averages the atoms' charges, and gives any maximum of the density on a bond between two like atoms of a non-metal or metalloid to those atoms.", "The remaining notes are on the crystal's structure and ground state.", "In our tests on five chlorides and bromides, the gap in r²SCAN with a U was up to 1.5 eV too narrow.", "r²SCAN+U+rVV10 can choose the wrong magnetic order, or give one to a crystal that really has none.", "A U can give moments to a compound with one d electron that really has none, as it does the metal SrVO₃, and VO₂, whose ions really pair.", "With a U, an order of the d orbitals can distort a crystal far more than it really does."], "caution": "The crystal's structure or ground state is in some doubt; see the notes after the results.", "values": {"mean_charges_e": {"Rb": 0.88, "Ti": 1.9, "Cl": -0.72}, "charges_of_unlike_sites_e": {"Cl1": -0.72, "Cl2": -0.72, "Cl3": -0.75, "Cl4": -0.74, "Cl5": -0.7, "Cl6": -0.69}, "mean_basin_volumes_Å3": {"Rb": 27.6, "Ti": 9.4, "Cl": 30.5}}, "structure": {"cell": {"a": 6.972, "b": 12.233, "c": 17.652}, "sites": [["Rb", "4a", 0, 0.0071, 0], ["Rb", "4a", 0, 0.3246, 0.3247], ["Rb", "4a", 0, 0.3365, 0.6774], ["Ti", "4a", 0, 0.3373, 0.0951], ["Ti", "4a", 0, 0.3428, 0.9085], ["Cl", "4a", 0, 0.1707, 0.1634], ["Cl", "4a", 0, 0.1785, 0.838], ["Cl", "4a", 0, 0.4986, 0.0048], ["Cl", "8b", 0.2375, 0.2592, 0.0004], ["Cl", "8b", 0.245, 0.4253, 0.8386], ["Cl", "8b", 0.2481, 0.0867, 0.6632]], "relaxed_in": "r²SCAN+U+rVV10 (U = 1.4 eV on Ti)", "starting_structure": "a calculated one from the Materials Cloud three-dimensional crystals database, as copied in the data set Massive Atomic Diversity"}, "ground_state": {"method": "r²SCAN+U+rVV10", "program": "our DFT code", "energy_above_hull_meV_per_atom": 0, "magnetic_order": "ferromagnetic", "kind_of_order_is_decided_in_this_method": false}, "notes_on_the_results": {"notes": ["The remaining notes are on the crystal's structure and ground state.", "The crystal's relaxation began in space group P6_3/mmc with 28 atoms in the primitive cell, and didn't keep that symmetry.", "The magnetic order is undecided, since the lowest states are too close to rank with confidence.", "The gap depends on the order: in r²SCAN+U+rVV10 and on the same k-points, another state, with opposed spins and no net moment, has a gap that is 0.05 eV wider."]}, "run_times": {"this_property": ["Our DFT code, r²SCAN+U+rVV10 single point with Bader charges (28 atoms, 81 k-points, spin-polarised): 1.8 min on 16 vCPUs (AMD EPYC)."]}}